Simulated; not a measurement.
{"material": "amorphous Si₀.₇Hf₀.₃O₁.₇₁N₀.₁₉ on GaN", "family": "amorphous insulators on GaN and silicon carbide", "design": {"channel": "GaN", "host": "Si", "guest": "Hf", "share": 0.3, "nitrogen": 0.1}, "what": "one periodic stack of amorphous Si₀.₇Hf₀.₃O₁.₇₁N₀.₁₉ and GaN(0001), with two interfaces", "formula": "Ga120Hf12H18N128O77Si28", "method": "Quenched from the melt with the learned potential PET-MAD, and partly relaxed in r²SCAN with the channel's inner planes held. The barriers use this stack's line-up, HSE06 edges for the channel, and dielectric-dependent PBE0 edges for the vibrating glass. The channel is two mirrored halves, whose backs are capped with hydrogen and face each other across a gap.", "check_against_measurements": {"summary": "Barriers for holes were compared with 18 photoemission values from three groups, mostly of simple oxides on GaN. A change of insulator within one group's values was 0.63 eV off, against 1.03 eV for predicting no change, but among the metal oxides alone it was hardly better than predicting no change. Barriers for electrons failed the same check (1.6 eV off, no better than no change), and oxynitrides, the interface's own dipole and the other properties are unchecked.", "properties": {"barrier for holes": {"bar": "missed, with an error in a change of 0.63 eV, where 0.5 was allowed and predicting no change gives 1.03", "least_change_taken_as_resolved": "0.65 eV"}}, "failed": {"barrier for electrons": "an error in a change of 1.63 eV, against a bar of 0.50 and 1.60 for predicting no change"}}, "known_limit": "Against 12 measured cases on GaN and SiC, ten of this method's conduction edges were within about 0.8 eV, as often high as low. MgO's was about 3 eV too low, and that of an oxide of Al and Ti 1.5 eV too high. So a change in the barrier for electrons between insulators was no better than predicting none.", "caveats": ["By our own rule, a cell is partly crystallised if its cations' strongest Bragg peak is over half a perfect crystal's. Glassy ones have 0.15 to 0.4 of it, and some lie between.", "The hybrid's gaps of these glasses can miss those of real films by about 2 eV either way. Silica's is 9.9 eV against a measured 8.9 (Afanas'ev and Stesmans, 2000), and MgO's barriers on GaN are 2.3 eV for holes and 0.1 for electrons, against a measured 1.2 and 2.8 (Supardan and colleagues, 2019)."], "against_photoemission": "This very pair wasn't compared. In the check's SiO₂ on GaN, the barrier for holes is within 0.1 eV of the median of 2 series of measurements (whose values span 1.2 eV). Nitrogen moves the valence edge, and this design may miss by another amount.", "quench_ps": 13.8, "partly_crystallised": false, "strongest_bragg_peak_of_the_cations": 0.209, "barriers_ev": {"electrons": 3.424, "holes": 1.013}, "r2scan_gap_at_one_k_point_ev": 1.202, "largest_force_left_ev_angstrom": 0.085, "structure_from_learned_potential": {"lattice_angstrom": [[9.567, 5.524, 0.0], [-9.567, 5.524, 0.0], [0.0, 0.0, 47.426]], "sites_fractional": [["Ga", 0.979, 0.4841, 0.5933], ["Ga", 0.1691, 0.8365, 0.5911], ["Ga", 0.0052, 0.0144, 0.591], ["Ga", 0.1767, 0.3398, 0.5908], ["Ga", 0.3315, 0.6696, 0.5931], ["Ga", 0.3329, 0.1718, 0.5894], ["Ga", 0.5104, 0.5044, 0.588], ["Ga", 0.6759, 0.8481, 0.5926], ["Ga", 0.5049, 0.0147, 0.5908], ["Ga", 0.6856, 0.3478, 0.5907], ["Ga", 0.8412, 0.6808, 0.5908], ["Ga", 0.8348, 0.1903, 0.5925], ["N", 0.1583, 0.6629, 0.5806], ["N", 0.3338, 0.0038, 0.5783], ["N", 0.1728, 0.1736, 0.5759], ["N", 0.3441, 0.5104, 0.5786], ["N", 0.5006, 0.8412, 0.5811], ["N", 0.5047, 0.3344, 0.5787], ["N", 0.6705, 0.677, 0.5784], ["N", 0.8371, 0.0173, 0.5784], ["N", 0.6635, 0.1695, 0.5756], ["N", 0.8384, 0.517, 0.5759], ["N", 0.0088, 0.8469, 0.5783], ["N", 0.0127, 0.3407, 0.5777], ["Ga", 0.1642, 0.665, 0.5379], ["Ga", 0.3335, 0.0001, 0.5365], ["Ga", 0.1665, 0.167, 0.5358], ["Ga", 0.3338, 0.5012, 0.5367], ["Ga", 0.5005, 0.8344, 0.5379], ["Ga", 0.501, 0.3328, 0.5365], ["Ga", 0.6682, 0.6688, 0.5366], ["Ga", 0.834, 0.0032, 0.5374], ["Ga", 0.6668, 0.1664, 0.5357], ["Ga", 0.8346, 0.5021, 0.5359], ["Ga", 0.0013, 0.8351, 0.5369], ["Ga", 0.0012, 0.3338, 0.5369], ["N", 0.0, 0.5, 0.5234], ["N", 0.1667, 0.8333, 0.5234], ["N", 0.0, 0.0, 0.5234], ["N", 0.1667, 0.3333, 0.5234], ["N", 0.3333, 0.6667, 0.5234], ["N", 0.3333, 0.1667, 0.5234], ["N", 0.5, 0.5, 0.5234], ["N", 0.6667, 0.8333, 0.5234], ["N", 0.5, 0.0, 0.5234], ["N", 0.6667, 0.3333, 0.5234], ["N", 0.8333, 0.6667, 0.5234], ["N", 0.8333, 0.1667, 0.5234], ["Ga", 0.0, 0.5, 0.4821], ["Ga", 0.1667, 0.8333, 0.4821], ["Ga", 0.0, 0.0, 0.4821], ["Ga", 0.1667, 0.3333, 0.4821], ["Ga", 0.3333, 0.6667, 0.4821], ["Ga", 0.3333, 0.1667, 0.4821], ["Ga", 0.5, 0.5, 0.4821], ["Ga", 0.6667, 0.8333, 0.4821], ["Ga", 0.5, 0.0, 0.4821], ["Ga", 0.6667, 0.3333, 0.4821], ["Ga", 0.8333, 0.6667, 0.4821], ["Ga", 0.8333, 0.1667, 0.4821], ["N", 0.1667, 0.6667, 0.4686], ["N", 0.3333, 1.0, 0.4686], ["N", 0.1667, 0.1667, 0.4686], ["N", 0.3333, 0.5, 0.4686], ["N", 0.5, 0.8333, 0.4686], ["N", 0.5, 0.3333, 0.4686], ["N", 0.6667, 0.6667, 0.4686], ["N", 0.8333, 1.0, 0.4686], ["N", 0.6667, 0.1667, 0.4686], ["N", 0.8333, 0.5, 0.4686], ["N", 0.0, 0.8333, 0.4686], ["N", 1.0, 0.3333, 0.4686], ["Ga", 0.1667, 0.6667, 0.4273], ["Ga", 0.3333, 1.0, 0.4273], ["Ga", 0.1667, 0.1667, 0.4273], ["Ga", 0.3333, 0.5, 0.4273], ["Ga", 0.5, 0.8333, 0.4273], ["Ga", 0.5, 0.3333, 0.4273], ["Ga", 0.6667, 0.6667, 0.4273], ["Ga", 0.8333, 1.0, 0.4273], ["Ga", 0.6667, 0.1667, 0.4273], ["Ga", 0.8333, 0.5, 0.4273], ["Ga", 0.0, 0.8333, 0.4273], ["Ga", 1.0, 0.3333, 0.4273], ["N", 0.0, 0.5, 0.4138], ["N", 0.1667, 0.8333, 0.4138], ["N", 0.0, 0.0, 0.4138], ["N", 0.1667, 0.3333, 0.4138], ["N", 0.3333, 0.6667, 0.4138], ["N", 0.3333, 0.1667, 0.4138], ["N", 0.5, 0.5, 0.4138], ["N", 0.6667, 0.8333, 0.4138], ["N", 0.5, 0.0, 0.4138], ["N", 0.6667, 0.3333, 0.4138], ["N", 0.8333, 0.6667, 0.4138], ["N", 0.8333, 0.1667, 0.4138], ["Ga", 0.0, 0.5, 0.3726], ["Ga", 0.1667, 0.8333, 0.3726], ["Ga", 0.0, 0.0, 0.3726], ["Ga", 0.1667, 0.3333, 0.3726], ["Ga", 0.3333, 0.6667, 0.3726], ["Ga", 0.3333, 0.1667, 0.3726], ["Ga", 0.5, 0.5, 0.3726], ["Ga", 0.6667, 0.8333, 0.3726], ["Ga", 0.5, 0.0, 0.3726], ["Ga", 0.6667, 0.3333, 0.3726], ["Ga", 0.8333, 0.6667, 0.3726], ["Ga", 0.8333, 0.1667, 0.3726], ["N", 0.1667, 0.6667, 0.3591], ["N", 0.3333, 1.0, 0.3591], ["N", 0.1667, 0.1667, 0.3591], ["N", 0.3333, 0.5, 0.3591], ["N", 0.5, 0.8333, 0.3591], ["N", 0.5, 0.3333, 0.3591], ["N", 0.6667, 0.6667, 0.3591], ["N", 0.8333, 1.0, 0.3591], ["N", 0.6667, 0.1667, 0.3591], ["N", 0.8333, 0.5, 0.3591], ["N", 0.0, 0.8333, 0.3591], ["N", 1.0, 0.3333, 0.3591], ["H", 0.3333, 1.0, 0.3376], ["H", 0.1667, 0.1667, 0.3376], ["H", 0.3333, 0.5, 0.3376], ["H", 0.5, 0.8333, 0.3376], ["H", 0.6667, 0.6667, 0.3376], ["H", 0.6667, 0.1667, 0.3376], ["H", 0.8333, 0.5, 0.3376], ["H", 0.0, 0.8333, 0.3376], ["H", 1.0, 0.3333, 0.3376], ["Ga", 0.0008, 0.4968, 0.0038], ["Ga", 0.1695, 0.8239, 0.9971], ["Ga", 0.0022, 0.9988, 0.9956], ["Ga", 0.1638, 0.326, 0.0015], ["Ga", 0.3324, 0.6595, 0.999], ["Ga", 0.3305, 0.1549, 0.0008], ["Ga", 0.4976, 0.4938, 0.0015], ["Ga", 0.6669, 0.8265, 0.9994], ["Ga", 0.4976, 0.9929, 0.0054], ["Ga", 0.6638, 0.3262, 0.001], ["Ga", 0.829, 0.6578, 0.9989], ["Ga", 0.8337, 0.1652, 0.0015], ["N", 0.1691, 0.6621, 0.0142], ["N", 0.328, 0.9892, 0.0158], ["N", 0.1649, 0.1594, 0.0131], ["N", 0.3316, 0.4935, 0.0137], ["N", 0.4997, 0.8242, 0.0134], ["N", 0.4968, 0.3257, 0.0138], ["N", 0.6656, 0.6612, 0.0139], ["N", 0.8337, 0.9965, 0.0118], ["N", 0.6677, 0.1635, 0.0146], ["N", 0.8311, 0.4936, 0.014], ["N", 0.9995, 0.828, 0.01], ["N", 0.998, 0.3278, 0.0155], ["Ga", 0.1682, 0.6679, 0.0549], ["Ga", 0.3313, 0.9983, 0.0556], ["Ga", 0.166, 0.1649, 0.0543], ["Ga", 0.3331, 0.4995, 0.0548], ["Ga", 0.4999, 0.8307, 0.0549], ["Ga", 0.4992, 0.3321, 0.0549], ["Ga", 0.6669, 0.6661, 0.0548], ["Ga", 0.834, 0.9992, 0.0539], ["Ga", 0.6677, 0.1674, 0.0557], ["Ga", 0.8328, 0.4997, 0.0551], ["Ga", 0.0008, 0.8332, 0.0529], ["Ga", 1.0, 0.3326, 0.0558], ["N", 0.0, 0.5, 0.0683], ["N", 0.1667, 0.8333, 0.0683], ["N", 0.0, 0.0, 0.0683], ["N", 0.1667, 0.3333, 0.0683], ["N", 0.3333, 0.6667, 0.0683], ["N", 0.3333, 0.1667, 0.0683], ["N", 0.5, 0.5, 0.0683], ["N", 0.6667, 0.8333, 0.0683], ["N", 0.5, 0.0, 0.0683], ["N", 0.6667, 0.3333, 0.0683], ["N", 0.8333, 0.6667, 0.0683], ["N", 0.8333, 0.1667, 0.0683], ["Ga", 0.0, 0.5, 0.1095], ["Ga", 0.1667, 0.8333, 0.1095], ["Ga", 0.0, 0.0, 0.1095], ["Ga", 0.1667, 0.3333, 0.1095], ["Ga", 0.3333, 0.6667, 0.1095], ["Ga", 0.3333, 0.1667, 0.1095], ["Ga", 0.5, 0.5, 0.1095], ["Ga", 0.6667, 0.8333, 0.1095], ["Ga", 0.5, 0.0, 0.1095], ["Ga", 0.6667, 0.3333, 0.1095], ["Ga", 0.8333, 0.6667, 0.1095], ["Ga", 0.8333, 0.1667, 0.1095], ["N", 0.1667, 0.6667, 0.123], ["N", 0.3333, 1.0, 0.123], ["N", 0.1667, 0.1667, 0.123], ["N", 0.3333, 0.5, 0.123], ["N", 0.5, 0.8333, 0.123], ["N", 0.5, 0.3333, 0.123], ["N", 0.6667, 0.6667, 0.123], ["N", 0.8333, 1.0, 0.123], ["N", 0.6667, 0.1667, 0.123], ["N", 0.8333, 0.5, 0.123], ["N", 0.0, 0.8333, 0.123], ["N", 1.0, 0.3333, 0.123], ["Ga", 0.1667, 0.6667, 0.1643], ["Ga", 0.3333, 1.0, 0.1643], ["Ga", 0.1667, 0.1667, 0.1643], ["Ga", 0.3333, 0.5, 0.1643], ["Ga", 0.5, 0.8333, 0.1643], ["Ga", 0.5, 0.3333, 0.1643], ["Ga", 0.6667, 0.6667, 0.1643], ["Ga", 0.8333, 1.0, 0.1643], ["Ga", 0.6667, 0.1667, 0.1643], ["Ga", 0.8333, 0.5, 0.1643], ["Ga", 0.0, 0.8333, 0.1643], ["Ga", 1.0, 0.3333, 0.1643], ["N", 0.0, 0.5, 0.1778], ["N", 0.1667, 0.8333, 0.1778], ["N", 0.0, 0.0, 0.1778], ["N", 0.1667, 0.3333, 0.1778], ["N", 0.3333, 0.6667, 0.1778], ["N", 0.3333, 0.1667, 0.1778], ["N", 0.5, 0.5, 0.1778], ["N", 0.6667, 0.8333, 0.1778], ["N", 0.5, 0.0, 0.1778], ["N", 0.6667, 0.3333, 0.1778], ["N", 0.8333, 0.6667, 0.1778], ["N", 0.8333, 0.1667, 0.1778], ["Ga", 0.0, 0.5, 0.2191], ["Ga", 0.1667, 0.8333, 0.2191], ["Ga", 0.0, 0.0, 0.2191], ["Ga", 0.1667, 0.3333, 0.2191], ["Ga", 0.3333, 0.6667, 0.2191], ["Ga", 0.3333, 0.1667, 0.2191], ["Ga", 0.5, 0.5, 0.2191], ["Ga", 0.6667, 0.8333, 0.2191], ["Ga", 0.5, 0.0, 0.2191], ["Ga", 0.6667, 0.3333, 0.2191], ["Ga", 0.8333, 0.6667, 0.2191], ["Ga", 0.8333, 0.1667, 0.2191], ["N", 0.1667, 0.6667, 0.2325], ["N", 0.3333, 1.0, 0.2325], ["N", 0.1667, 0.1667, 0.2325], ["N", 0.3333, 0.5, 0.2325], ["N", 0.5, 0.8333, 0.2325], ["N", 0.5, 0.3333, 0.2325], ["N", 0.6667, 0.6667, 0.2325], ["N", 0.8333, 1.0, 0.2325], ["N", 0.6667, 0.1667, 0.2325], ["N", 0.8333, 0.5, 0.2325], ["N", 0.0, 0.8333, 0.2325], ["N", 1.0, 0.3333, 0.2325], ["H", 0.3333, 1.0, 0.2541], ["H", 0.1667, 0.1667, 0.2541], ["H", 0.3333, 0.5, 0.2541], ["H", 0.5, 0.8333, 0.2541], ["H", 0.6667, 0.6667, 0.2541], ["H", 0.6667, 0.1667, 0.2541], ["H", 0.8333, 0.5, 0.2541], ["H", 0.0, 0.8333, 0.2541], ["H", 1.0, 0.3333, 0.2541], ["O", 0.2152, 0.083, 0.8568], ["N", 0.8235, 0.3326, 0.6177], ["O", 0.9511, 0.3439, 0.758], ["O", 0.625, 0.197, 0.8048], ["O", 0.8872, 0.9088, 0.6746], ["Si", 0.4027, 0.9475, 0.6983], ["O", 0.2873, 0.8539, 0.7214], ["O", 0.0225, 0.4899, 0.9648], ["O", 0.1739, 0.6229, 0.7524], ["Si", 0.2335, 0.9592, 0.8025], ["Si", 0.0107, 0.0211, 0.924], ["Si", 0.5955, 0.9073, 0.7738], ["O", 0.9864, 0.0174, 0.9577], ["O", 0.6242, 0.4717, 0.9168], ["Si", 0.8996, 0.2205, 0.6789], ["O", 0.3941, 0.8352, 0.6741], ["Si", 0.0428, 0.7183, 0.8786], ["Hf", 0.6785, 0.3005, 0.6511], ["Si", 0.6045, 0.4088, 0.7546], ["O", 0.2271, 0.3283, 0.627], ["O", 0.8839, 0.1607, 0.7103], ["Si", 0.7026, 0.8578, 0.9301], ["O", 0.3324, 0.6279, 0.9603], ["N", 0.2193, 0.8163, 0.9585], ["O", 0.7016, 0.0672, 0.7606], ["O", 0.0949, 0.8407, 0.818], ["N", 0.48, 0.2423, 0.8825], ["Hf", 0.7386, 0.2013, 0.7264], ["O", 0.5054, 0.4797, 0.9616], ["Si", 0.1868, 0.3615, 0.6908], ["O", 0.2286, 0.8875, 0.7718], ["N", 0.9602, 0.4865, 0.7129], ["O", 0.8666, 0.7098, 0.6289], ["O", 0.6463, 0.7942, 0.7658], ["O", 0.3602, 0.3964, 0.9046], ["Si", 0.7554, 0.5874, 0.649], ["O", 0.4239, 0.0326, 0.9214], ["O", 0.3473, 0.0349, 0.6788], ["O", 0.8541, 0.7321, 0.7707], ["O", 0.8487, 0.8879, 0.9145], ["O", 0.6775, 0.9864, 0.9257], ["O", 0.9823, 0.3653, 0.8645], ["Si", 0.6453, 0.4701, 0.9503], ["O", 0.652, 0.5681, 0.7388], ["Si", 0.3451, 0.9835, 0.9523], ["Hf", 0.4187, 0.5716, 0.9295], ["Hf", 0.2884, 0.0344, 0.8887], ["O", 0.4123, 0.3204, 0.8294], ["O", 0.5533, 0.0517, 0.7111], ["O", 0.8414, 0.1049, 0.6541], ["O", 0.0553, 0.3501, 0.6717], ["O", 0.8007, 0.8189, 0.7225], ["Si", 0.2509, 0.2006, 0.8332], ["O", 0.5475, 0.324, 0.6762], ["O", 0.1737, 0.2815, 0.847], ["O", 0.2215, 0.1032, 0.8038], ["Si", 0.8332, 0.7692, 0.6929], ["Si", 0.9104, 0.4405, 0.8473], ["N", 0.603, 0.9372, 0.8102], ["O", 0.6432, 0.3245, 0.9605], ["O", 0.0354, 0.3922, 0.92], ["O", 0.0327, 0.1566, 0.9059], ["Si", 0.3532, 0.0384, 0.6452], ["O", 0.6962, 0.3325, 0.7494], ["O", 0.1381, 0.997, 0.9155], ["O", 0.8637, 0.9377, 0.808], ["Si", 0.7654, 0.9818, 0.8255], ["Si", 0.276, 0.7935, 0.7531], ["Hf", 0.9037, 0.7878, 0.8093], ["Si", 0.5008, 0.3963, 0.8922], ["O", 0.7846, 0.6018, 0.962], ["O", 0.1162, 0.6572, 0.6676], ["O", 0.9192, 0.4319, 0.8132], ["O", 0.956, 0.7281, 0.6956], ["O", 0.7064, 0.2319, 0.901], ["O", 0.5962, 0.7214, 0.9097], ["O", 0.7239, 0.8653, 0.6294], ["Si", 0.1684, 0.1825, 0.6438], ["O", 0.8407, 0.5103, 0.6634], ["O", 0.6603, 0.7956, 0.9613], ["O", 0.8411, 0.2173, 0.9613], ["O", 0.7419, 0.6545, 0.8324], ["N", 0.021, 0.0487, 0.6297], ["O", 0.4346, 0.8373, 0.7632], ["Si", 0.7365, 0.7317, 0.7508], ["O", 0.2762, 0.5854, 0.9069], ["O", 0.7704, 0.2556, 0.6812], ["O", 0.1728, 0.2098, 0.6777], ["O", 0.2933, 0.1372, 0.6323], ["Hf", 0.8232, 0.2597, 0.792], ["O", 0.158, 0.4044, 0.7221], ["Si", 0.0021, 0.3385, 0.9516], ["O", 0.74, 0.8968, 0.8555], ["Hf", 0.647, 0.138, 0.9364], ["O", 0.3755, 0.9827, 0.8176], ["O", 0.4988, 0.0157, 0.9671], ["O", 0.6149, 0.4471, 0.7875], ["Hf", 0.6127, 0.4386, 0.8291], ["O", 0.5102, 0.1031, 0.6309], ["O", 0.3141, 0.1036, 0.9639], ["Hf", 0.7373, 0.7357, 0.8736], ["Si", 0.9735, 0.5927, 0.6876], ["O", 0.9277, 0.7698, 0.8749], ["O", 0.5732, 0.5235, 0.8687], ["O", 0.0243, 0.6454, 0.9092], ["Hf", 0.5195, 0.454, 0.6988], ["O", 0.1232, 0.3136, 0.964], ["O", 0.6467, 0.459, 0.6278], ["O", 0.3044, 0.6589, 0.6312], ["O", 0.5709, 0.086, 0.8556], ["Hf", 0.1176, 0.3325, 0.884], ["Si", 0.8629, 0.9725, 0.6465], ["Si", 0.265, 0.7436, 0.6528], ["O", 0.469, 0.3342, 0.7343], ["Hf", 0.1556, 0.629, 0.9337], ["O", 0.3535, 0.4639, 0.6866], ["Si", 0.6265, 0.2363, 0.8726], ["Si", 0.5419, 0.0496, 0.8217], ["N", 0.7347, 0.3788, 0.8532], ["Si", 0.0626, 0.4695, 0.7362], ["O", 0.2556, 0.8741, 0.6326], ["O", 0.85, 0.151, 0.8222], ["O", 0.206, 0.8378, 0.8773], ["O", 0.0039, 0.6058, 0.8538], ["N", 0.6909, 0.6289, 0.6776]]}, "structure_after_r2scan": {"lattice_angstrom": [[9.567, 5.524, 0.0], [-9.567, 5.524, 0.0], [0.0, 0.0, 47.426]], "sites_fractional": [["Ga", 0.976, 0.4829, 0.5937], ["Ga", 0.1675, 0.8334, 0.5908], ["Ga", 0.0023, 0.0117, 0.5914], ["Ga", 0.1771, 0.3387, 0.5915], ["Ga", 0.3288, 0.6637, 0.5931], ["Ga", 0.3304, 0.1685, 0.5896], ["Ga", 0.5185, 0.5012, 0.5934], ["Ga", 0.6724, 0.8435, 0.592], ["Ga", 0.5013, 0.0107, 0.591], ["Ga", 0.6819, 0.34, 0.5893], ["Ga", 0.8388, 0.6795, 0.591], ["Ga", 0.8321, 0.1875, 0.5933], ["N", 0.1567, 0.6605, 0.58], ["N", 0.3317, 0.0014, 0.5781], ["N", 0.1705, 0.1712, 0.5762], ["N", 0.3476, 0.5067, 0.5798], ["N", 0.4971, 0.8375, 0.5809], ["N", 0.503, 0.3298, 0.5787], ["N", 0.6692, 0.6748, 0.5781], ["N", 0.8349, 0.0147, 0.5784], ["N", 0.6616, 0.1636, 0.5753], ["N", 0.8353, 0.5146, 0.5759], ["N", 0.0073, 0.8447, 0.5783], ["N", 0.0103, 0.3386, 0.5785], ["Ga", 0.164, 0.6645, 0.5379], ["Ga", 0.3334, 0.0002, 0.5365], ["Ga", 0.1664, 0.167, 0.5361], ["Ga", 0.3359, 0.501, 0.5379], ["Ga", 0.4999, 0.8339, 0.538], ["Ga", 0.5005, 0.3333, 0.537], ["Ga", 0.6667, 0.6673, 0.5372], ["Ga", 0.8336, 0.0029, 0.5376], ["Ga", 0.6666, 0.1656, 0.5356], ["Ga", 0.8347, 0.5026, 0.536], ["Ga", 0.0008, 0.8348, 0.5371], ["Ga", 0.0013, 0.3337, 0.5373], ["N", 0.0, 0.5, 0.5234], ["N", 0.1667, 0.8333, 0.5234], ["N", 0.0, 0.0, 0.5234], ["N", 0.1667, 0.3333, 0.5234], ["N", 0.3333, 0.6667, 0.5234], ["N", 0.3333, 0.1667, 0.5234], ["N", 0.5, 0.5, 0.5234], ["N", 0.6667, 0.8333, 0.5234], ["N", 0.5, 0.0, 0.5234], ["N", 0.6667, 0.3333, 0.5234], ["N", 0.8333, 0.6667, 0.5234], ["N", 0.8333, 0.1667, 0.5234], ["Ga", 0.0, 0.5, 0.4821], ["Ga", 0.1667, 0.8333, 0.4821], ["Ga", 0.0, 0.0, 0.4821], ["Ga", 0.1667, 0.3333, 0.4821], ["Ga", 0.3333, 0.6667, 0.4821], ["Ga", 0.3333, 0.1667, 0.4821], ["Ga", 0.5, 0.5, 0.4821], ["Ga", 0.6667, 0.8333, 0.4821], ["Ga", 0.5, 0.0, 0.4821], ["Ga", 0.6667, 0.3333, 0.4821], ["Ga", 0.8333, 0.6667, 0.4821], ["Ga", 0.8333, 0.1667, 0.4821], ["N", 0.1667, 0.6667, 0.4686], ["N", 0.3333, 1.0, 0.4686], ["N", 0.1667, 0.1667, 0.4686], ["N", 0.3333, 0.5, 0.4686], ["N", 0.5, 0.8333, 0.4686], ["N", 0.5, 0.3333, 0.4686], ["N", 0.6667, 0.6667, 0.4686], ["N", 0.8333, 1.0, 0.4686], ["N", 0.6667, 0.1667, 0.4686], ["N", 0.8333, 0.5, 0.4686], ["N", 0.0, 0.8333, 0.4686], ["N", 1.0, 0.3333, 0.4686], ["Ga", 0.1667, 0.6667, 0.4273], ["Ga", 0.3333, 1.0, 0.4273], ["Ga", 0.1667, 0.1667, 0.4273], ["Ga", 0.3333, 0.5, 0.4273], ["Ga", 0.5, 0.8333, 0.4273], ["Ga", 0.5, 0.3333, 0.4273], ["Ga", 0.6667, 0.6667, 0.4273], ["Ga", 0.8333, 1.0, 0.4273], ["Ga", 0.6667, 0.1667, 0.4273], ["Ga", 0.8333, 0.5, 0.4273], ["Ga", 0.0, 0.8333, 0.4273], ["Ga", 1.0, 0.3333, 0.4273], ["N", 0.0, 0.5, 0.4138], ["N", 0.1667, 0.8333, 0.4138], ["N", 0.0, 0.0, 0.4138], ["N", 0.1667, 0.3333, 0.4138], ["N", 0.3333, 0.6667, 0.4138], ["N", 0.3333, 0.1667, 0.4138], ["N", 0.5, 0.5, 0.4138], ["N", 0.6667, 0.8333, 0.4138], ["N", 0.5, 0.0, 0.4138], ["N", 0.6667, 0.3333, 0.4138], ["N", 0.8333, 0.6667, 0.4138], ["N", 0.8333, 0.1667, 0.4138], ["Ga", 0.0, 0.5, 0.3726], ["Ga", 0.1667, 0.8333, 0.3726], ["Ga", 0.0, 0.0, 0.3726], ["Ga", 0.1667, 0.3333, 0.3726], ["Ga", 0.3333, 0.6667, 0.3726], ["Ga", 0.3333, 0.1667, 0.3726], ["Ga", 0.5, 0.5, 0.3726], ["Ga", 0.6667, 0.8333, 0.3726], ["Ga", 0.5, 0.0, 0.3726], ["Ga", 0.6667, 0.3333, 0.3726], ["Ga", 0.8333, 0.6667, 0.3726], ["Ga", 0.8333, 0.1667, 0.3726], ["N", 0.1667, 0.6667, 0.3591], ["N", 0.3333, 1.0, 0.3591], ["N", 0.1667, 0.1667, 0.3591], ["N", 0.3333, 0.5, 0.3591], ["N", 0.5, 0.8333, 0.3591], ["N", 0.5, 0.3333, 0.3591], ["N", 0.6667, 0.6667, 0.3591], ["N", 0.8333, 1.0, 0.3591], ["N", 0.6667, 0.1667, 0.3591], ["N", 0.8333, 0.5, 0.3591], ["N", 0.0, 0.8333, 0.3591], ["N", 1.0, 0.3333, 0.3591], ["H", 0.3333, 1.0, 0.3376], ["H", 0.1667, 0.1667, 0.3376], ["H", 0.3333, 0.5, 0.3376], ["H", 0.5, 0.8333, 0.3376], ["H", 0.6667, 0.6667, 0.3376], ["H", 0.6667, 0.1667, 0.3376], ["H", 0.8333, 0.5, 0.3376], ["H", 0.0, 0.8333, 0.3376], ["H", 1.0, 0.3333, 0.3376], ["Ga", 0.0006, 0.4984, 0.0028], ["Ga", 0.1698, 0.8278, 0.9973], ["Ga", 0.001, 0.9996, 0.9961], ["Ga", 0.1645, 0.3279, 0.0015], ["Ga", 0.3307, 0.6594, 0.9996], ["Ga", 0.331, 0.1585, 0.0005], ["Ga", 0.4969, 0.4956, 0.0011], ["Ga", 0.665, 0.8277, 0.9992], ["Ga", 0.4981, 0.9954, 0.0047], ["Ga", 0.6636, 0.3289, 0.0001], ["Ga", 0.8271, 0.659, 0.9982], ["Ga", 0.8357, 0.1688, 0.0002], ["N", 0.1676, 0.6639, 0.0141], ["N", 0.3295, 0.9929, 0.0155], ["N", 0.1646, 0.1606, 0.0131], ["N", 0.3315, 0.4942, 0.0141], ["N", 0.4987, 0.8264, 0.0134], ["N", 0.4978, 0.3282, 0.0137], ["N", 0.6651, 0.6633, 0.0138], ["N", 0.8326, 0.9987, 0.0115], ["N", 0.6692, 0.1665, 0.0138], ["N", 0.8312, 0.4955, 0.0134], ["N", 0.9982, 0.8289, 0.0101], ["N", 0.9982, 0.3303, 0.0151], ["Ga", 0.1676, 0.6677, 0.0548], ["Ga", 0.3315, 0.9988, 0.0555], ["Ga", 0.166, 0.1652, 0.0543], ["Ga", 0.3332, 0.4994, 0.0549], ["Ga", 0.4998, 0.8312, 0.0548], ["Ga", 0.4994, 0.3324, 0.0547], ["Ga", 0.6669, 0.6664, 0.0546], ["Ga", 0.8337, 0.9998, 0.0537], ["Ga", 0.6681, 0.1679, 0.0551], ["Ga", 0.8328, 0.4999, 0.0546], ["Ga", 0.0001, 0.833, 0.0529], ["Ga", 0.9998, 0.3329, 0.0555], ["N", 0.0, 0.5, 0.0683], ["N", 0.1667, 0.8333, 0.0683], ["N", 0.0, 0.0, 0.0683], ["N", 0.1667, 0.3333, 0.0683], ["N", 0.3333, 0.6667, 0.0683], ["N", 0.3333, 0.1667, 0.0683], ["N", 0.5, 0.5, 0.0683], ["N", 0.6667, 0.8333, 0.0683], ["N", 0.5, 0.0, 0.0683], ["N", 0.6667, 0.3333, 0.0683], ["N", 0.8333, 0.6667, 0.0683], ["N", 0.8333, 0.1667, 0.0683], ["Ga", 0.0, 0.5, 0.1095], ["Ga", 0.1667, 0.8333, 0.1095], ["Ga", 0.0, 0.0, 0.1095], ["Ga", 0.1667, 0.3333, 0.1095], ["Ga", 0.3333, 0.6667, 0.1095], ["Ga", 0.3333, 0.1667, 0.1095], ["Ga", 0.5, 0.5, 0.1095], ["Ga", 0.6667, 0.8333, 0.1095], ["Ga", 0.5, 0.0, 0.1095], ["Ga", 0.6667, 0.3333, 0.1095], ["Ga", 0.8333, 0.6667, 0.1095], ["Ga", 0.8333, 0.1667, 0.1095], ["N", 0.1667, 0.6667, 0.123], ["N", 0.3333, 1.0, 0.123], ["N", 0.1667, 0.1667, 0.123], ["N", 0.3333, 0.5, 0.123], ["N", 0.5, 0.8333, 0.123], ["N", 0.5, 0.3333, 0.123], ["N", 0.6667, 0.6667, 0.123], ["N", 0.8333, 1.0, 0.123], ["N", 0.6667, 0.1667, 0.123], ["N", 0.8333, 0.5, 0.123], ["N", 0.0, 0.8333, 0.123], ["N", 1.0, 0.3333, 0.123], ["Ga", 0.1667, 0.6667, 0.1643], ["Ga", 0.3333, 1.0, 0.1643], ["Ga", 0.1667, 0.1667, 0.1643], ["Ga", 0.3333, 0.5, 0.1643], ["Ga", 0.5, 0.8333, 0.1643], ["Ga", 0.5, 0.3333, 0.1643], ["Ga", 0.6667, 0.6667, 0.1643], ["Ga", 0.8333, 1.0, 0.1643], ["Ga", 0.6667, 0.1667, 0.1643], ["Ga", 0.8333, 0.5, 0.1643], ["Ga", 0.0, 0.8333, 0.1643], ["Ga", 1.0, 0.3333, 0.1643], ["N", 0.0, 0.5, 0.1778], ["N", 0.1667, 0.8333, 0.1778], ["N", 0.0, 0.0, 0.1778], ["N", 0.1667, 0.3333, 0.1778], ["N", 0.3333, 0.6667, 0.1778], ["N", 0.3333, 0.1667, 0.1778], ["N", 0.5, 0.5, 0.1778], ["N", 0.6667, 0.8333, 0.1778], ["N", 0.5, 0.0, 0.1778], ["N", 0.6667, 0.3333, 0.1778], ["N", 0.8333, 0.6667, 0.1778], ["N", 0.8333, 0.1667, 0.1778], ["Ga", 0.0, 0.5, 0.2191], ["Ga", 0.1667, 0.8333, 0.2191], ["Ga", 0.0, 0.0, 0.2191], ["Ga", 0.1667, 0.3333, 0.2191], ["Ga", 0.3333, 0.6667, 0.2191], ["Ga", 0.3333, 0.1667, 0.2191], ["Ga", 0.5, 0.5, 0.2191], ["Ga", 0.6667, 0.8333, 0.2191], ["Ga", 0.5, 0.0, 0.2191], ["Ga", 0.6667, 0.3333, 0.2191], ["Ga", 0.8333, 0.6667, 0.2191], ["Ga", 0.8333, 0.1667, 0.2191], ["N", 0.1667, 0.6667, 0.2325], ["N", 0.3333, 1.0, 0.2325], ["N", 0.1667, 0.1667, 0.2325], ["N", 0.3333, 0.5, 0.2325], ["N", 0.5, 0.8333, 0.2325], ["N", 0.5, 0.3333, 0.2325], ["N", 0.6667, 0.6667, 0.2325], ["N", 0.8333, 1.0, 0.2325], ["N", 0.6667, 0.1667, 0.2325], ["N", 0.8333, 0.5, 0.2325], ["N", 0.0, 0.8333, 0.2325], ["N", 1.0, 0.3333, 0.2325], ["H", 0.3333, 1.0, 0.2541], ["H", 0.1667, 0.1667, 0.2541], ["H", 0.3333, 0.5, 0.2541], ["H", 0.5, 0.8333, 0.2541], ["H", 0.6667, 0.6667, 0.2541], ["H", 0.6667, 0.1667, 0.2541], ["H", 0.8333, 0.5, 0.2541], ["H", 0.0, 0.8333, 0.2541], ["H", 1.0, 0.3333, 0.2541], ["O", 0.2077, 0.0701, 0.8555], ["N", 0.8129, 0.3314, 0.6178], ["O", 0.9237, 0.3292, 0.7561], ["O", 0.6097, 0.182, 0.804], ["O", 0.8709, 0.9081, 0.6755], ["Si", 0.3855, 0.9288, 0.6982], ["O", 0.2707, 0.8373, 0.7214], ["O", 0.0236, 0.4925, 0.9637], ["O", 0.1532, 0.6065, 0.7525], ["Si", 0.2151, 0.9424, 0.802], ["Si", 0.0017, 0.0131, 0.9245], ["Si", 0.5751, 0.8894, 0.7747], ["O", 0.9843, 0.0146, 0.9582], ["O", 0.6111, 0.4717, 0.9161], ["Si", 0.8832, 0.2125, 0.6783], ["O", 0.3731, 0.8157, 0.6739], ["Si", 0.0272, 0.7063, 0.8797], ["Hf", 0.6674, 0.2981, 0.6516], ["Si", 0.5849, 0.3952, 0.7535], ["O", 0.2207, 0.3213, 0.6278], ["O", 0.866, 0.1475, 0.7091], ["Si", 0.6963, 0.8565, 0.9297], ["O", 0.3209, 0.6206, 0.9617], ["N", 0.2197, 0.8269, 0.9588], ["O", 0.682, 0.0477, 0.7608], ["O", 0.077, 0.8267, 0.8182], ["N", 0.464, 0.2421, 0.8821], ["Hf", 0.7187, 0.1787, 0.7272], ["O", 0.5005, 0.4806, 0.9617], ["Si", 0.1695, 0.3506, 0.691], ["O", 0.2072, 0.869, 0.7715], ["N", 0.9492, 0.484, 0.7109], ["O", 0.8582, 0.7075, 0.6291], ["O", 0.6249, 0.7754, 0.7665], ["O", 0.3446, 0.403, 0.9036], ["Si", 0.7355, 0.5913, 0.6486], ["O", 0.4207, 0.033, 0.9206], ["O", 0.3359, 0.0217, 0.6786], ["O", 0.8364, 0.7172, 0.7707], ["O", 0.8423, 0.8794, 0.9156], ["O", 0.6794, 0.9901, 0.9251], ["O", 0.9557, 0.3442, 0.8648], ["Si", 0.6387, 0.4721, 0.9495], ["O", 0.6358, 0.5568, 0.738], ["Si", 0.3478, 0.9922, 0.9519], ["Hf", 0.409, 0.5792, 0.9291], ["Hf", 0.2802, 0.0258, 0.8882], ["O", 0.393, 0.3096, 0.8276], ["O", 0.5381, 0.0305, 0.7102], ["O", 0.8282, 0.1015, 0.6525], ["O", 0.0402, 0.3394, 0.6711], ["O", 0.7863, 0.8124, 0.7235], ["Si", 0.2348, 0.1843, 0.8317], ["O", 0.5307, 0.3224, 0.6741], ["O", 0.1496, 0.2576, 0.8453], ["O", 0.2036, 0.0867, 0.8024], ["Si", 0.8172, 0.7669, 0.6933], ["Si", 0.8925, 0.4285, 0.8475], ["N", 0.5851, 0.9234, 0.8108], ["O", 0.6428, 0.3286, 0.9596], ["O", 0.0646, 0.4041, 0.919], ["O", 0.0115, 0.1429, 0.906], ["Si", 0.3445, 0.0299, 0.6451], ["O", 0.6716, 0.3149, 0.7466], ["O", 0.1329, 0.9978, 0.9149], ["O", 0.8456, 0.9274, 0.8068], ["Si", 0.7495, 0.9707, 0.8253], ["Si", 0.2567, 0.7764, 0.7533], ["Hf", 0.8874, 0.7789, 0.8088], ["Si", 0.484, 0.3955, 0.8921], ["O", 0.7785, 0.6046, 0.9612], ["O", 0.0923, 0.6495, 0.6644], ["O", 0.9077, 0.421, 0.8134], ["O", 0.9394, 0.7242, 0.6945], ["O", 0.6933, 0.2304, 0.9], ["O", 0.5912, 0.7215, 0.9092], ["O", 0.7147, 0.8594, 0.6291], ["Si", 0.1597, 0.1749, 0.6443], ["O", 0.8155, 0.5049, 0.6625], ["O", 0.6475, 0.7954, 0.9609], ["O", 0.8476, 0.2241, 0.9593], ["O", 0.7265, 0.6463, 0.8318], ["N", 0.0116, 0.0426, 0.6302], ["O", 0.415, 0.8201, 0.7636], ["Si", 0.719, 0.7186, 0.751], ["O", 0.3013, 0.6437, 0.9086], ["O", 0.7525, 0.246, 0.6809], ["O", 0.1611, 0.2012, 0.6782], ["O", 0.2832, 0.1276, 0.6324], ["Hf", 0.8082, 0.2495, 0.7924], ["O", 0.1357, 0.3896, 0.722], ["Si", 0.0121, 0.346, 0.9503], ["O", 0.7316, 0.8903, 0.8556], ["Hf", 0.6491, 0.1424, 0.9358], ["O", 0.3584, 0.9676, 0.8165], ["O", 0.5007, 0.0209, 0.9665], ["O", 0.5991, 0.4323, 0.7865], ["Hf", 0.5935, 0.4307, 0.8285], ["O", 0.5016, 0.0965, 0.6308], ["O", 0.3217, 0.1154, 0.9633], ["Hf", 0.7232, 0.726, 0.8734], ["Si", 0.956, 0.5889, 0.6862], ["O", 0.9127, 0.7578, 0.875], ["O", 0.5549, 0.5186, 0.8677], ["O", 0.009, 0.6379, 0.9108], ["Hf", 0.5021, 0.4487, 0.6984], ["O", 0.1247, 0.3129, 0.964], ["O", 0.6178, 0.4763, 0.6263], ["O", 0.2855, 0.645, 0.6305], ["O", 0.5465, 0.0787, 0.8557], ["Hf", 0.0923, 0.3068, 0.8817], ["Si", 0.8519, 0.9683, 0.6464], ["Si", 0.2465, 0.7309, 0.6518], ["O", 0.448, 0.3259, 0.7332], ["Hf", 0.1594, 0.6464, 0.934], ["O", 0.3356, 0.4576, 0.6868], ["Si", 0.608, 0.232, 0.8722], ["Si", 0.5239, 0.0371, 0.8218], ["N", 0.7169, 0.3712, 0.8521], ["Si", 0.0411, 0.458, 0.7352], ["O", 0.2479, 0.8671, 0.6318], ["O", 0.8332, 0.1398, 0.8223], ["O", 0.1906, 0.8266, 0.8784], ["O", 0.9912, 0.5909, 0.8555], ["N", 0.6733, 0.6296, 0.6778]]}, "definitions": "The barrier for holes is the channel's valence edge less the insulator's, and that for electrons is the insulator's conduction edge less the channel's. By our own rule, the glass's valence edge passes over one filled level for every 20 anions, which in oxides usually puts it 0.2 to 0.7 eV under the highest, and with nitrogen can put it further. Its conduction edge passes over up to as many empty levels that are spread over fewer than ten atoms.", "run_times": ["r²SCAN and HSE06 on the channel's crystal (4 atoms): 11 s on 16 vCPUs (Intel Xeon).", "melt, quench and vibrations of the glass with PET-MAD, 6 runs (116 atoms): 943 to 2,788 s each on 4 vCPUs (AMD EPYC, Intel Xeon).", "r²SCAN relaxation of the glass in the DFT code, 6 runs (116 atoms): 164 to 532 s each on 16 vCPUs (AMD EPYC, Intel Xeon).", "levels of the glass in the DFT code, once with HSE06 and twice with dielectric-dependent PBE0, 6 runs (116 atoms): 365 to 622 s each on 16 vCPUs (AMD EPYC, Intel Xeon).", "melt and quench of the insulator on the channel with PET-MAD, 10 runs (293 atoms): 816 to 1,824 s each on 16 vCPUs (AMD EPYC, Intel Xeon).", "r²SCAN relaxation of the stack in the DFT code, 10 runs (383 atoms): 462 to 1,471 s each on 16 vCPUs (Intel Xeon)."]}